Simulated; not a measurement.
{"formula": "LaAg4Ga", "space_group": "F-43m", "property": "electric field gradients and quadrupole couplings", "method": {"name": "r²SCAN", "program": "dft", "known_error": "In our tests on 74 crystals, 83 quadrupole couplings of various elements lay typically 10% from the measured ones, and within 25% four times in five, though small ones can be far off."}, "notes": ["The gradients are for atoms at rest. Vzz is the tensor's principal value of largest size.", "The remaining notes are on the crystal's structure and ground state.", "In an intermetallic compound, boride, carbide or silicide of a transition metal, the gap in r²SCAN can be too wide as well as too narrow."], "structure": {"cell": {"a": 7.897}, "sites": [["La", "4a", 0, 0, 0], ["Ag", "16e", 0.6244, 0.6244, 0.6244], ["Ga", "4c", 0.25, 0.25, 0.25]], "relaxed_in": "r²SCAN", "starting_structure": "a calculated one from the Alexandria database"}, "values": {"sites": {"La": {"Vzz_1e21_V_per_m2": 0.0}, "Ag": {"Vzz_1e21_V_per_m2": -9.98, "asymmetry": 0.0, "Vzz_axis": "along ⟨111⟩"}, "Ga": {"Vzz_1e21_V_per_m2": 0.0}}}, "ground_state": {"method": "r²SCAN", "program": "dft", "energy_above_hull_meV_per_atom": 105, "magnetic_order": "none"}, "notes_on_the_results": {"notes": ["Among the atoms of Ag, Vzz lies along 4 different directions.", "By Löwdin's projections, Ag's d orbitals hold 9.81 electrons, and dxy + dx²−y² − (dxz + dyz)/2 − dz² is −0.01, with z along the axis of Vzz. These counts move charge from anions to cations, so they compare only between sites with like neighbours, and to about 0.03 electron. A positive imbalance makes Vzz more positive, but uneven p orbitals, which aren't counted, often outweigh it."]}, "run_times": {"this_property": ["r²SCAN single point with electric field gradients (6 atoms, 7×7×7 k-mesh): 6 s on 4 vCPUs (AMD EPYC).", "r²SCAN single point (6 atoms, 7×7×7 k-mesh): 8 s on 4 vCPUs (AMD EPYC).", "Together these used 56 vCPU-seconds."]}}